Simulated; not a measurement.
{"material": "amorphous Ta₀.₈Mg₀.₂O₁.₆N₀.₄ on GaN", "family": "amorphous insulators on GaN and silicon carbide", "design": {"channel": "GaN", "host": "Ta", "guest": "Mg", "share": 0.2, "nitrogen": 0.2}, "what": "one periodic stack of amorphous Ta₀.₈Mg₀.₂O₁.₆N₀.₄ and GaN(0001), with two interfaces", "formula": "Ga120Mg7Ta28H18N136O62", "method": "Quenched from the melt with the learned potential PET-MAD, and partly relaxed in r²SCAN with the channel's inner planes held. The barriers use this stack's line-up, HSE06 edges for the channel, and dielectric-dependent PBE0 edges for the vibrating glass. The channel is two mirrored halves, whose backs are capped with hydrogen and face each other across a gap.", "check_against_measurements": {"summary": "Barriers for holes were compared with 18 photoemission values from three groups, mostly of simple oxides on GaN. A change of insulator within one group's values was 0.63 eV off, against 1.03 eV for predicting no change, but among the metal oxides alone it was hardly better than predicting no change. Barriers for electrons failed the same check (1.6 eV off, no better than no change), and oxynitrides, the interface's own dipole and the other properties are unchecked.", "properties": {"barrier for holes": {"bar": "missed, with an error in a change of 0.63 eV, where 0.5 was allowed and predicting no change gives 1.03", "least_change_taken_as_resolved": "0.65 eV"}}, "failed": {"barrier for electrons": "an error in a change of 1.63 eV, against a bar of 0.50 and 1.60 for predicting no change"}}, "known_limit": "Against 12 measured cases on GaN and SiC, ten of this method's conduction edges were within about 0.8 eV, as often high as low. MgO's was about 3 eV too low, and that of an oxide of Al and Ti 1.5 eV too high. So a change in the barrier for electrons between insulators was no better than predicting none.", "caveats": ["By our own rule, a cell is partly crystallised if its cations' strongest Bragg peak is over half a perfect crystal's. Glassy ones have 0.15 to 0.4 of it, and some lie between.", "The hybrid's gaps of these glasses can miss those of real films by about 2 eV either way. Silica's is 9.9 eV against a measured 8.9 (Afanas'ev and Stesmans, 2000), and MgO's barriers on GaN are 2.3 eV for holes and 0.1 for electrons, against a measured 1.2 and 2.8 (Supardan and colleagues, 2019)."], "against_photoemission": "This very pair wasn't compared. In the check's Ta₂O₅ on GaN, the insulator's conduction edge over the channel's valence edge is 0.78 eV above one group's measured value, and the barrier for holes is 0.44 eV above one group's measured value. Nitrogen moves the valence edge, and this design may miss by another amount.", "quench_ps": 14.1, "partly_crystallised": false, "strongest_bragg_peak_of_the_cations": 0.361, "barriers_ev": {"electrons": 0.993, "holes": 0.303}, "r2scan_gap_at_one_k_point_ev": 1.978, "largest_force_left_ev_angstrom": 0.098, "structure_from_learned_potential": {"lattice_angstrom": [[9.567, 5.524, 0.0], [-9.567, 5.524, 0.0], [0.0, 0.0, 45.923]], "sites_fractional": [["Ga", 0.9975, 0.4985, 0.611], ["Ga", 0.1677, 0.8379, 0.6118], ["Ga", 0.0001, 0.9996, 0.6096], ["Ga", 0.1695, 0.3364, 0.6097], ["Ga", 0.3378, 0.6699, 0.6096], ["Ga", 0.3339, 0.1679, 0.613], ["Ga", 0.5013, 0.5009, 0.61], ["Ga", 0.6684, 0.8365, 0.6098], ["Ga", 0.4984, 0.0003, 0.6112], ["Ga", 0.6669, 0.3351, 0.6095], ["Ga", 0.8389, 0.6712, 0.6121], ["Ga", 0.8365, 0.1682, 0.6103], ["N", 0.167, 0.6678, 0.5989], ["N", 0.3337, 0.0, 0.597], ["N", 0.166, 0.1681, 0.5974], ["N", 0.3364, 0.5023, 0.5964], ["N", 0.5023, 0.8369, 0.5962], ["N", 0.4998, 0.3348, 0.5966], ["N", 0.6697, 0.6691, 0.5977], ["N", 0.8342, 0.002, 0.5961], ["N", 0.6676, 0.1671, 0.5981], ["N", 0.835, 0.5033, 0.5967], ["N", 0.0018, 0.8338, 0.5964], ["N", 0.0016, 0.3349, 0.5964], ["Ga", 0.1664, 0.6672, 0.5551], ["Ga", 0.3332, 0.0001, 0.5548], ["Ga", 0.1671, 0.1668, 0.5547], ["Ga", 0.334, 0.5002, 0.554], ["Ga", 0.5005, 0.8342, 0.5541], ["Ga", 0.4992, 0.3329, 0.5544], ["Ga", 0.6675, 0.667, 0.5547], ["Ga", 0.8337, 0.0003, 0.554], ["Ga", 0.6666, 0.1664, 0.5547], ["Ga", 0.8338, 0.5008, 0.5544], ["Ga", 0.0002, 0.8329, 0.5543], ["Ga", 0.0002, 0.3335, 0.5542], ["N", 0.0, 0.5, 0.5405], ["N", 0.1667, 0.8333, 0.5405], ["N", 0.0, 0.0, 0.5405], ["N", 0.1667, 0.3333, 0.5405], ["N", 0.3333, 0.6667, 0.5405], ["N", 0.3333, 0.1667, 0.5405], ["N", 0.5, 0.5, 0.5405], ["N", 0.6667, 0.8333, 0.5405], ["N", 0.5, 0.0, 0.5405], ["N", 0.6667, 0.3333, 0.5405], ["N", 0.8333, 0.6667, 0.5405], ["N", 0.8333, 0.1667, 0.5405], ["Ga", 0.0, 0.5, 0.4979], ["Ga", 0.1667, 0.8333, 0.4979], ["Ga", 0.0, 0.0, 0.4979], ["Ga", 0.1667, 0.3333, 0.4979], ["Ga", 0.3333, 0.6667, 0.4979], ["Ga", 0.3333, 0.1667, 0.4979], ["Ga", 0.5, 0.5, 0.4979], ["Ga", 0.6667, 0.8333, 0.4979], ["Ga", 0.5, 0.0, 0.4979], ["Ga", 0.6667, 0.3333, 0.4979], ["Ga", 0.8333, 0.6667, 0.4979], ["Ga", 0.8333, 0.1667, 0.4979], ["N", 0.1667, 0.6667, 0.4839], ["N", 0.3333, 1.0, 0.4839], ["N", 0.1667, 0.1667, 0.4839], ["N", 0.3333, 0.5, 0.4839], ["N", 0.5, 0.8333, 0.4839], ["N", 0.5, 0.3333, 0.4839], ["N", 0.6667, 0.6667, 0.4839], ["N", 0.8333, 1.0, 0.4839], ["N", 0.6667, 0.1667, 0.4839], ["N", 0.8333, 0.5, 0.4839], ["N", 0.0, 0.8333, 0.4839], ["N", 1.0, 0.3333, 0.4839], ["Ga", 0.1667, 0.6667, 0.4413], ["Ga", 0.3333, 1.0, 0.4413], ["Ga", 0.1667, 0.1667, 0.4413], ["Ga", 0.3333, 0.5, 0.4413], ["Ga", 0.5, 0.8333, 0.4413], ["Ga", 0.5, 0.3333, 0.4413], ["Ga", 0.6667, 0.6667, 0.4413], ["Ga", 0.8333, 1.0, 0.4413], ["Ga", 0.6667, 0.1667, 0.4413], ["Ga", 0.8333, 0.5, 0.4413], ["Ga", 0.0, 0.8333, 0.4413], ["Ga", 1.0, 0.3333, 0.4413], ["N", 0.0, 0.5, 0.4274], ["N", 0.1667, 0.8333, 0.4274], ["N", 0.0, 0.0, 0.4274], ["N", 0.1667, 0.3333, 0.4274], ["N", 0.3333, 0.6667, 0.4274], ["N", 0.3333, 0.1667, 0.4274], ["N", 0.5, 0.5, 0.4274], ["N", 0.6667, 0.8333, 0.4274], ["N", 0.5, 0.0, 0.4274], ["N", 0.6667, 0.3333, 0.4274], ["N", 0.8333, 0.6667, 0.4274], ["N", 0.8333, 0.1667, 0.4274], ["Ga", 0.0, 0.5, 0.3848], ["Ga", 0.1667, 0.8333, 0.3848], ["Ga", 0.0, 0.0, 0.3848], ["Ga", 0.1667, 0.3333, 0.3848], ["Ga", 0.3333, 0.6667, 0.3848], ["Ga", 0.3333, 0.1667, 0.3848], ["Ga", 0.5, 0.5, 0.3848], ["Ga", 0.6667, 0.8333, 0.3848], ["Ga", 0.5, 0.0, 0.3848], ["Ga", 0.6667, 0.3333, 0.3848], ["Ga", 0.8333, 0.6667, 0.3848], ["Ga", 0.8333, 0.1667, 0.3848], ["N", 0.1667, 0.6667, 0.3708], ["N", 0.3333, 1.0, 0.3708], ["N", 0.1667, 0.1667, 0.3708], ["N", 0.3333, 0.5, 0.3708], ["N", 0.5, 0.8333, 0.3708], ["N", 0.5, 0.3333, 0.3708], ["N", 0.6667, 0.6667, 0.3708], ["N", 0.8333, 1.0, 0.3708], ["N", 0.6667, 0.1667, 0.3708], ["N", 0.8333, 0.5, 0.3708], ["N", 0.0, 0.8333, 0.3708], ["N", 1.0, 0.3333, 0.3708], ["H", 0.3333, 1.0, 0.3486], ["H", 0.1667, 0.1667, 0.3486], ["H", 0.3333, 0.5, 0.3486], ["H", 0.5, 0.8333, 0.3486], ["H", 0.6667, 0.6667, 0.3486], ["H", 0.6667, 0.1667, 0.3486], ["H", 0.8333, 0.5, 0.3486], ["H", 0.0, 0.8333, 0.3486], ["H", 1.0, 0.3333, 0.3486], ["Ga", 0.9949, 0.4941, 0.9988], ["Ga", 0.1644, 0.8312, 0.9998], ["Ga", 0.9989, 0.9964, 0.0013], ["Ga", 0.1644, 0.3304, 0.0004], ["Ga", 0.3333, 0.6631, 0.0014], ["Ga", 0.3352, 0.1626, 0.0003], ["Ga", 0.497, 0.4941, 0.9993], ["Ga", 0.6659, 0.83, 0.0007], ["Ga", 0.499, 0.9966, 0.0009], ["Ga", 0.6647, 0.3299, 0.9987], ["Ga", 0.8337, 0.6654, 0.0004], ["Ga", 0.8336, 0.1625, 0.0004], ["N", 0.1632, 0.6618, 0.0126], ["N", 0.3327, 0.9956, 0.0146], ["N", 0.1677, 0.1643, 0.0131], ["N", 0.3321, 0.496, 0.0142], ["N", 0.4992, 0.8308, 0.0148], ["N", 0.5, 0.3302, 0.0141], ["N", 0.6642, 0.6617, 0.0132], ["N", 0.8325, 0.997, 0.0148], ["N", 0.6666, 0.1643, 0.0133], ["N", 0.831, 0.4966, 0.0134], ["N", 0.9989, 0.8307, 0.015], ["N", 0.9978, 0.3306, 0.0142], ["Ga", 0.1658, 0.6659, 0.056], ["Ga", 0.3333, 0.9995, 0.0567], ["Ga", 0.1671, 0.1665, 0.0563], ["Ga", 0.3335, 0.4993, 0.0566], ["Ga", 0.5002, 0.8334, 0.0569], ["Ga", 0.5005, 0.3332, 0.0563], ["Ga", 0.6662, 0.6657, 0.0562], ["Ga", 0.8332, 0.9999, 0.0569], ["Ga", 0.6668, 0.1668, 0.0562], ["Ga", 0.833, 0.4993, 0.0561], ["Ga", 0.0, 0.833, 0.0569], ["Ga", 0.9998, 0.3333, 0.0566], ["N", 0.0, 0.5, 0.0705], ["N", 0.1667, 0.8333, 0.0705], ["N", 0.0, 0.0, 0.0705], ["N", 0.1667, 0.3333, 0.0705], ["N", 0.3333, 0.6667, 0.0705], ["N", 0.3333, 0.1667, 0.0705], ["N", 0.5, 0.5, 0.0705], ["N", 0.6667, 0.8333, 0.0705], ["N", 0.5, 0.0, 0.0705], ["N", 0.6667, 0.3333, 0.0705], ["N", 0.8333, 0.6667, 0.0705], ["N", 0.8333, 0.1667, 0.0705], ["Ga", 0.0, 0.5, 0.1131], ["Ga", 0.1667, 0.8333, 0.1131], ["Ga", 0.0, 0.0, 0.1131], ["Ga", 0.1667, 0.3333, 0.1131], ["Ga", 0.3333, 0.6667, 0.1131], ["Ga", 0.3333, 0.1667, 0.1131], ["Ga", 0.5, 0.5, 0.1131], ["Ga", 0.6667, 0.8333, 0.1131], ["Ga", 0.5, 0.0, 0.1131], ["Ga", 0.6667, 0.3333, 0.1131], ["Ga", 0.8333, 0.6667, 0.1131], ["Ga", 0.8333, 0.1667, 0.1131], ["N", 0.1667, 0.6667, 0.1271], ["N", 0.3333, 1.0, 0.1271], ["N", 0.1667, 0.1667, 0.1271], ["N", 0.3333, 0.5, 0.1271], ["N", 0.5, 0.8333, 0.1271], ["N", 0.5, 0.3333, 0.1271], ["N", 0.6667, 0.6667, 0.1271], ["N", 0.8333, 1.0, 0.1271], ["N", 0.6667, 0.1667, 0.1271], ["N", 0.8333, 0.5, 0.1271], ["N", 0.0, 0.8333, 0.1271], ["N", 1.0, 0.3333, 0.1271], ["Ga", 0.1667, 0.6667, 0.1697], ["Ga", 0.3333, 1.0, 0.1697], ["Ga", 0.1667, 0.1667, 0.1697], ["Ga", 0.3333, 0.5, 0.1697], ["Ga", 0.5, 0.8333, 0.1697], ["Ga", 0.5, 0.3333, 0.1697], ["Ga", 0.6667, 0.6667, 0.1697], ["Ga", 0.8333, 1.0, 0.1697], ["Ga", 0.6667, 0.1667, 0.1697], ["Ga", 0.8333, 0.5, 0.1697], ["Ga", 0.0, 0.8333, 0.1697], ["Ga", 1.0, 0.3333, 0.1697], ["N", 0.0, 0.5, 0.1836], ["N", 0.1667, 0.8333, 0.1836], ["N", 0.0, 0.0, 0.1836], ["N", 0.1667, 0.3333, 0.1836], ["N", 0.3333, 0.6667, 0.1836], ["N", 0.3333, 0.1667, 0.1836], ["N", 0.5, 0.5, 0.1836], ["N", 0.6667, 0.8333, 0.1836], ["N", 0.5, 0.0, 0.1836], ["N", 0.6667, 0.3333, 0.1836], ["N", 0.8333, 0.6667, 0.1836], ["N", 0.8333, 0.1667, 0.1836], ["Ga", 0.0, 0.5, 0.2262], ["Ga", 0.1667, 0.8333, 0.2262], ["Ga", 0.0, 0.0, 0.2262], ["Ga", 0.1667, 0.3333, 0.2262], ["Ga", 0.3333, 0.6667, 0.2262], ["Ga", 0.3333, 0.1667, 0.2262], ["Ga", 0.5, 0.5, 0.2262], ["Ga", 0.6667, 0.8333, 0.2262], ["Ga", 0.5, 0.0, 0.2262], ["Ga", 0.6667, 0.3333, 0.2262], ["Ga", 0.8333, 0.6667, 0.2262], ["Ga", 0.8333, 0.1667, 0.2262], ["N", 0.1667, 0.6667, 0.2402], ["N", 0.3333, 1.0, 0.2402], ["N", 0.1667, 0.1667, 0.2402], ["N", 0.3333, 0.5, 0.2402], ["N", 0.5, 0.8333, 0.2402], ["N", 0.5, 0.3333, 0.2402], ["N", 0.6667, 0.6667, 0.2402], ["N", 0.8333, 1.0, 0.2402], ["N", 0.6667, 0.1667, 0.2402], ["N", 0.8333, 0.5, 0.2402], ["N", 0.0, 0.8333, 0.2402], ["N", 1.0, 0.3333, 0.2402], ["H", 0.3333, 1.0, 0.2624], ["H", 0.1667, 0.1667, 0.2624], ["H", 0.3333, 0.5, 0.2624], ["H", 0.5, 0.8333, 0.2624], ["H", 0.6667, 0.6667, 0.2624], ["H", 0.6667, 0.1667, 0.2624], ["H", 0.8333, 0.5, 0.2624], ["H", 0.0, 0.8333, 0.2624], ["H", 1.0, 0.3333, 0.2624], ["O", 0.3639, 0.6696, 0.9613], ["N", 0.4869, 0.1538, 0.9111], ["Ta", 0.3112, 0.9927, 0.9343], ["Mg", 0.3613, 0.048, 0.6771], ["N", 0.1835, 0.5173, 0.6954], ["N", 0.6123, 0.5149, 0.8131], ["Ta", 0.6751, 0.5045, 0.6684], ["O", 0.1571, 0.1871, 0.8572], ["Ta", 0.1112, 0.2543, 0.8195], ["Ta", 0.0095, 0.3435, 0.6742], ["Mg", 0.3262, 0.4921, 0.9343], ["O", 0.4891, 0.1989, 0.7054], ["Ta", 0.998, 0.3346, 0.7531], ["O", 0.87, 0.8724, 0.6992], ["O", 0.8633, 0.8629, 0.9132], ["N", 0.665, 0.8448, 0.9596], ["O", 0.1546, 0.4696, 0.9126], ["N", 0.1665, 0.9964, 0.9102], ["O", 0.4956, 0.9873, 0.9595], ["O", 0.6719, 0.1621, 0.8644], ["O", 0.3569, 0.855, 0.9157], ["Ta", 0.0122, 0.3454, 0.9342], ["O", 0.1573, 0.0097, 0.6987], ["O", 0.3924, 0.1002, 0.8229], ["Mg", 0.3059, 0.6344, 0.7886], ["Mg", 0.0158, 0.6699, 0.8696], ["Ta", 0.5412, 0.3149, 0.7366], ["O", 0.3104, 0.1995, 0.7453], ["O", 0.8293, 0.5531, 0.857], ["N", 0.3272, 0.3182, 0.9109], ["O", 0.3423, 0.8336, 0.6975], ["N", 0.8263, 0.2008, 0.7656], ["O", 0.363, 0.1565, 0.9603], ["Ta", 0.2454, 0.8957, 0.8266], ["Ta", 0.4947, 0.337, 0.9317], ["Ta", 0.5105, 0.8511, 0.6769], ["O", 0.3308, 0.1616, 0.651], ["O", 0.7333, 0.3801, 0.7541], ["N", 0.3615, 0.9301, 0.8622], ["Ta", 0.6773, 0.428, 0.8379], ["O", 0.1797, 0.6452, 0.8647], ["Mg", 0.8222, 0.5015, 0.9349], ["N", 0.4875, 0.7627, 0.8469], ["O", 0.8405, 0.156, 0.9594], ["O", 0.9261, 0.3192, 0.7102], ["O", 0.6504, 0.4623, 0.913], ["O", 0.8698, 0.1698, 0.6509], ["N", 0.8402, 0.6663, 0.6546], ["Ta", 0.6712, 0.1872, 0.7858], ["O", 0.9921, 0.0844, 0.806], ["O", 0.7377, 0.3237, 0.815], ["O", 0.9731, 0.4574, 0.6507], ["Ta", 0.8435, 0.9955, 0.676], ["O", 0.1443, 0.8426, 0.6523], ["O", 0.9651, 0.4622, 0.9582], ["O", 0.7725, 0.9928, 0.8536], ["O", 0.1853, 0.3812, 0.6498], ["O", 0.1674, 0.9703, 0.7927], ["Ta", 0.8564, 0.5651, 0.7363], ["O", 0.1502, 0.3438, 0.9607], ["Ta", 0.3226, 0.1543, 0.7879], ["O", 0.0081, 0.5202, 0.7467], ["N", 0.505, 0.1794, 0.7694], ["N", 0.019, 0.7046, 0.7097], ["O", 0.5289, 0.4767, 0.7536], ["Ta", 0.0044, 0.8226, 0.6788], ["Ta", 0.3589, 0.7567, 0.8762], ["O", 0.6764, 0.9958, 0.9143], ["O", 0.2794, 0.6804, 0.7494], ["O", 0.2629, 0.7667, 0.8064], ["Ta", 0.345, 0.5201, 0.677], ["Ta", 0.6424, 0.8729, 0.8242], ["O", 0.4816, 0.6783, 0.6972], ["O", 0.9574, 0.956, 0.6487], ["O", 0.9724, 0.9784, 0.9612], ["O", 0.7617, 0.8066, 0.8069], ["Ta", 0.1602, 0.1655, 0.8973], ["O", 0.6697, 0.3561, 0.6495], ["N", 0.98, 0.159, 0.9084], ["O", 0.6726, 0.8674, 0.6502], ["O", 0.9778, 0.6755, 0.9109], ["O", 0.6597, 0.3257, 0.9582], ["O", 0.5105, 0.5092, 0.6525], ["O", 0.6768, 0.9763, 0.6969], ["O", 0.9744, 0.2756, 0.85], ["Ta", 0.4991, 0.8219, 0.9385], ["O", 0.4715, 0.4609, 0.9596], ["O", 0.8596, 0.6744, 0.9603], ["N", 0.7003, 0.4912, 0.709], ["O", 0.0921, 0.2362, 0.7409], ["O", 0.6139, 0.0118, 0.8046], ["Mg", 0.9685, 0.8954, 0.8107], ["O", 0.326, 0.3557, 0.6975], ["Ta", 0.8242, 0.9797, 0.9365], ["Ta", 0.8451, 0.1639, 0.8768], ["Ta", 0.9938, 0.819, 0.9343], ["O", 0.483, 0.9761, 0.6518], ["O", 0.3816, 0.6793, 0.6491], ["Ta", 0.1877, 0.6717, 0.7169], ["O", 0.5169, 0.3079, 0.86], ["O", 0.0605, 0.8236, 0.8401], ["O", 0.0245, 0.1618, 0.6888], ["O", 0.1102, 0.3967, 0.7905], ["O", 0.8404, 0.2931, 0.909], ["O", 0.5116, 0.7012, 0.7886], ["O", 0.449, 0.6915, 0.9074], ["Mg", 0.6659, 0.165, 0.9364], ["Ta", 0.628, 0.6226, 0.7816], ["N", 0.2849, 0.2851, 0.8043], ["Ta", 0.4932, 0.1295, 0.8702], ["Ta", 0.1885, 0.1858, 0.7131], ["N", 0.1633, 0.8599, 0.9594], ["O", 0.8158, 0.6712, 0.7619]]}, "structure_after_r2scan": {"lattice_angstrom": [[9.567, 5.524, 0.0], [-9.567, 5.524, 0.0], [0.0, 0.0, 45.923]], "sites_fractional": [["Ga", 0.9981, 0.4995, 0.6111], ["Ga", 0.1682, 0.8391, 0.6121], ["Ga", 0.0005, 0.0006, 0.6098], ["Ga", 0.1702, 0.3378, 0.61], ["Ga", 0.3384, 0.6711, 0.6098], ["Ga", 0.3345, 0.1693, 0.6131], ["Ga", 0.502, 0.5021, 0.6101], ["Ga", 0.6691, 0.8378, 0.6102], ["Ga", 0.499, 0.0015, 0.6115], ["Ga", 0.6679, 0.3365, 0.6098], ["Ga", 0.8396, 0.6723, 0.6124], ["Ga", 0.8375, 0.1692, 0.6105], ["N", 0.1678, 0.669, 0.5989], ["N", 0.3343, 0.0012, 0.5972], ["N", 0.1666, 0.1694, 0.5975], ["N", 0.3374, 0.5037, 0.5965], ["N", 0.503, 0.838, 0.5964], ["N", 0.501, 0.3361, 0.5966], ["N", 0.6703, 0.6704, 0.5978], ["N", 0.8346, 0.0028, 0.5962], ["N", 0.6685, 0.1683, 0.5982], ["N", 0.8357, 0.5043, 0.5968], ["N", 0.0023, 0.8348, 0.5965], ["N", 0.0024, 0.3359, 0.5964], ["Ga", 0.1665, 0.6673, 0.5552], ["Ga", 0.3333, 0.0002, 0.555], ["Ga", 0.167, 0.1669, 0.5549], ["Ga", 0.3341, 0.5003, 0.5541], ["Ga", 0.5007, 0.8345, 0.5542], ["Ga", 0.4994, 0.3331, 0.5545], ["Ga", 0.6677, 0.6672, 0.5548], ["Ga", 0.8337, 0.0005, 0.5541], ["Ga", 0.6666, 0.1665, 0.5549], ["Ga", 0.8338, 0.5011, 0.5546], ["Ga", 0.0001, 0.833, 0.5544], ["Ga", 0.0003, 0.3336, 0.5543], ["N", 0.0, 0.5, 0.5405], ["N", 0.1667, 0.8333, 0.5405], ["N", 0.0, 0.0, 0.5405], ["N", 0.1667, 0.3333, 0.5405], ["N", 0.3333, 0.6667, 0.5405], ["N", 0.3333, 0.1667, 0.5405], ["N", 0.5, 0.5, 0.5405], ["N", 0.6667, 0.8333, 0.5405], ["N", 0.5, 0.0, 0.5405], ["N", 0.6667, 0.3333, 0.5405], ["N", 0.8333, 0.6667, 0.5405], ["N", 0.8333, 0.1667, 0.5405], ["Ga", 0.0, 0.5, 0.4979], ["Ga", 0.1667, 0.8333, 0.4979], ["Ga", 0.0, 0.0, 0.4979], ["Ga", 0.1667, 0.3333, 0.4979], ["Ga", 0.3333, 0.6667, 0.4979], ["Ga", 0.3333, 0.1667, 0.4979], ["Ga", 0.5, 0.5, 0.4979], ["Ga", 0.6667, 0.8333, 0.4979], ["Ga", 0.5, 0.0, 0.4979], ["Ga", 0.6667, 0.3333, 0.4979], ["Ga", 0.8333, 0.6667, 0.4979], ["Ga", 0.8333, 0.1667, 0.4979], ["N", 0.1667, 0.6667, 0.4839], ["N", 0.3333, 1.0, 0.4839], ["N", 0.1667, 0.1667, 0.4839], ["N", 0.3333, 0.5, 0.4839], ["N", 0.5, 0.8333, 0.4839], ["N", 0.5, 0.3333, 0.4839], ["N", 0.6667, 0.6667, 0.4839], ["N", 0.8333, 1.0, 0.4839], ["N", 0.6667, 0.1667, 0.4839], ["N", 0.8333, 0.5, 0.4839], ["N", 0.0, 0.8333, 0.4839], ["N", 1.0, 0.3333, 0.4839], ["Ga", 0.1667, 0.6667, 0.4413], ["Ga", 0.3333, 1.0, 0.4413], ["Ga", 0.1667, 0.1667, 0.4413], ["Ga", 0.3333, 0.5, 0.4413], ["Ga", 0.5, 0.8333, 0.4413], ["Ga", 0.5, 0.3333, 0.4413], ["Ga", 0.6667, 0.6667, 0.4413], ["Ga", 0.8333, 1.0, 0.4413], ["Ga", 0.6667, 0.1667, 0.4413], ["Ga", 0.8333, 0.5, 0.4413], ["Ga", 0.0, 0.8333, 0.4413], ["Ga", 1.0, 0.3333, 0.4413], ["N", 0.0, 0.5, 0.4274], ["N", 0.1667, 0.8333, 0.4274], ["N", 0.0, 0.0, 0.4274], ["N", 0.1667, 0.3333, 0.4274], ["N", 0.3333, 0.6667, 0.4274], ["N", 0.3333, 0.1667, 0.4274], ["N", 0.5, 0.5, 0.4274], ["N", 0.6667, 0.8333, 0.4274], ["N", 0.5, 0.0, 0.4274], ["N", 0.6667, 0.3333, 0.4274], ["N", 0.8333, 0.6667, 0.4274], ["N", 0.8333, 0.1667, 0.4274], ["Ga", 0.0, 0.5, 0.3848], ["Ga", 0.1667, 0.8333, 0.3848], ["Ga", 0.0, 0.0, 0.3848], ["Ga", 0.1667, 0.3333, 0.3848], ["Ga", 0.3333, 0.6667, 0.3848], ["Ga", 0.3333, 0.1667, 0.3848], ["Ga", 0.5, 0.5, 0.3848], ["Ga", 0.6667, 0.8333, 0.3848], ["Ga", 0.5, 0.0, 0.3848], ["Ga", 0.6667, 0.3333, 0.3848], ["Ga", 0.8333, 0.6667, 0.3848], ["Ga", 0.8333, 0.1667, 0.3848], ["N", 0.1667, 0.6667, 0.3708], ["N", 0.3333, 1.0, 0.3708], ["N", 0.1667, 0.1667, 0.3708], ["N", 0.3333, 0.5, 0.3708], ["N", 0.5, 0.8333, 0.3708], ["N", 0.5, 0.3333, 0.3708], ["N", 0.6667, 0.6667, 0.3708], ["N", 0.8333, 1.0, 0.3708], ["N", 0.6667, 0.1667, 0.3708], ["N", 0.8333, 0.5, 0.3708], ["N", 0.0, 0.8333, 0.3708], ["N", 1.0, 0.3333, 0.3708], ["H", 0.3333, 1.0, 0.3486], ["H", 0.1667, 0.1667, 0.3486], ["H", 0.3333, 0.5, 0.3486], ["H", 0.5, 0.8333, 0.3486], ["H", 0.6667, 0.6667, 0.3486], ["H", 0.6667, 0.1667, 0.3486], ["H", 0.8333, 0.5, 0.3486], ["H", 0.0, 0.8333, 0.3486], ["H", 1.0, 0.3333, 0.3486], ["Ga", 0.994, 0.4945, 0.9987], ["Ga", 0.1637, 0.8324, 0.9994], ["Ga", 0.9975, 0.9968, 0.0013], ["Ga", 0.1636, 0.3315, 0.0002], ["Ga", 0.3328, 0.6641, 0.0013], ["Ga", 0.3347, 0.1637, 0.0001], ["Ga", 0.4957, 0.4943, 0.9993], ["Ga", 0.665, 0.8309, 0.0005], ["Ga", 0.4982, 0.9974, 0.0007], ["Ga", 0.6638, 0.3309, 0.9985], ["Ga", 0.8333, 0.6663, 0.0004], ["Ga", 0.8333, 0.1636, 0.0004], ["N", 0.1627, 0.6628, 0.0124], ["N", 0.3321, 0.9968, 0.0144], ["N", 0.167, 0.1652, 0.013], ["N", 0.3314, 0.4968, 0.0142], ["N", 0.4986, 0.8318, 0.0148], ["N", 0.4993, 0.3308, 0.0141], ["N", 0.6635, 0.6624, 0.0131], ["N", 0.8316, 0.9978, 0.0149], ["N", 0.6661, 0.1653, 0.0132], ["N", 0.8303, 0.4973, 0.0134], ["N", 0.9985, 0.8317, 0.0149], ["N", 0.9973, 0.3315, 0.0143], ["Ga", 0.1656, 0.6661, 0.0558], ["Ga", 0.3332, 0.9995, 0.0566], ["Ga", 0.1671, 0.1667, 0.0562], ["Ga", 0.3334, 0.4995, 0.0565], ["Ga", 0.5001, 0.8336, 0.0568], ["Ga", 0.5004, 0.3332, 0.0563], ["Ga", 0.6662, 0.6659, 0.0561], ["Ga", 0.833, 0.9999, 0.0569], ["Ga", 0.6667, 0.1669, 0.0561], ["Ga", 0.8329, 0.4993, 0.056], ["Ga", 0.9999, 0.833, 0.0568], ["Ga", 0.9996, 0.3334, 0.0565], ["N", 0.0, 0.5, 0.0705], ["N", 0.1667, 0.8333, 0.0705], ["N", 0.0, 0.0, 0.0705], ["N", 0.1667, 0.3333, 0.0705], ["N", 0.3333, 0.6667, 0.0705], ["N", 0.3333, 0.1667, 0.0705], ["N", 0.5, 0.5, 0.0705], ["N", 0.6667, 0.8333, 0.0705], ["N", 0.5, 0.0, 0.0705], ["N", 0.6667, 0.3333, 0.0705], ["N", 0.8333, 0.6667, 0.0705], ["N", 0.8333, 0.1667, 0.0705], ["Ga", 0.0, 0.5, 0.1131], ["Ga", 0.1667, 0.8333, 0.1131], ["Ga", 0.0, 0.0, 0.1131], ["Ga", 0.1667, 0.3333, 0.1131], ["Ga", 0.3333, 0.6667, 0.1131], ["Ga", 0.3333, 0.1667, 0.1131], ["Ga", 0.5, 0.5, 0.1131], ["Ga", 0.6667, 0.8333, 0.1131], ["Ga", 0.5, 0.0, 0.1131], ["Ga", 0.6667, 0.3333, 0.1131], ["Ga", 0.8333, 0.6667, 0.1131], ["Ga", 0.8333, 0.1667, 0.1131], ["N", 0.1667, 0.6667, 0.1271], ["N", 0.3333, 1.0, 0.1271], ["N", 0.1667, 0.1667, 0.1271], ["N", 0.3333, 0.5, 0.1271], ["N", 0.5, 0.8333, 0.1271], ["N", 0.5, 0.3333, 0.1271], ["N", 0.6667, 0.6667, 0.1271], ["N", 0.8333, 1.0, 0.1271], ["N", 0.6667, 0.1667, 0.1271], ["N", 0.8333, 0.5, 0.1271], ["N", 0.0, 0.8333, 0.1271], ["N", 1.0, 0.3333, 0.1271], ["Ga", 0.1667, 0.6667, 0.1697], ["Ga", 0.3333, 1.0, 0.1697], ["Ga", 0.1667, 0.1667, 0.1697], ["Ga", 0.3333, 0.5, 0.1697], ["Ga", 0.5, 0.8333, 0.1697], ["Ga", 0.5, 0.3333, 0.1697], ["Ga", 0.6667, 0.6667, 0.1697], ["Ga", 0.8333, 1.0, 0.1697], ["Ga", 0.6667, 0.1667, 0.1697], ["Ga", 0.8333, 0.5, 0.1697], ["Ga", 0.0, 0.8333, 0.1697], ["Ga", 1.0, 0.3333, 0.1697], ["N", 0.0, 0.5, 0.1836], ["N", 0.1667, 0.8333, 0.1836], ["N", 0.0, 0.0, 0.1836], ["N", 0.1667, 0.3333, 0.1836], ["N", 0.3333, 0.6667, 0.1836], ["N", 0.3333, 0.1667, 0.1836], ["N", 0.5, 0.5, 0.1836], ["N", 0.6667, 0.8333, 0.1836], ["N", 0.5, 0.0, 0.1836], ["N", 0.6667, 0.3333, 0.1836], ["N", 0.8333, 0.6667, 0.1836], ["N", 0.8333, 0.1667, 0.1836], ["Ga", 0.0, 0.5, 0.2262], ["Ga", 0.1667, 0.8333, 0.2262], ["Ga", 0.0, 0.0, 0.2262], ["Ga", 0.1667, 0.3333, 0.2262], ["Ga", 0.3333, 0.6667, 0.2262], ["Ga", 0.3333, 0.1667, 0.2262], ["Ga", 0.5, 0.5, 0.2262], ["Ga", 0.6667, 0.8333, 0.2262], ["Ga", 0.5, 0.0, 0.2262], ["Ga", 0.6667, 0.3333, 0.2262], ["Ga", 0.8333, 0.6667, 0.2262], ["Ga", 0.8333, 0.1667, 0.2262], ["N", 0.1667, 0.6667, 0.2402], ["N", 0.3333, 1.0, 0.2402], ["N", 0.1667, 0.1667, 0.2402], ["N", 0.3333, 0.5, 0.2402], ["N", 0.5, 0.8333, 0.2402], ["N", 0.5, 0.3333, 0.2402], ["N", 0.6667, 0.6667, 0.2402], ["N", 0.8333, 1.0, 0.2402], ["N", 0.6667, 0.1667, 0.2402], ["N", 0.8333, 0.5, 0.2402], ["N", 0.0, 0.8333, 0.2402], ["N", 1.0, 0.3333, 0.2402], ["H", 0.3333, 1.0, 0.2624], ["H", 0.1667, 0.1667, 0.2624], ["H", 0.3333, 0.5, 0.2624], ["H", 0.5, 0.8333, 0.2624], ["H", 0.6667, 0.6667, 0.2624], ["H", 0.6667, 0.1667, 0.2624], ["H", 0.8333, 0.5, 0.2624], ["H", 0.0, 0.8333, 0.2624], ["H", 1.0, 0.3333, 0.2624], ["O", 0.3629, 0.6721, 0.9613], ["N", 0.4848, 0.1577, 0.9109], ["Ta", 0.3079, 0.9961, 0.9337], ["Mg", 0.3649, 0.0546, 0.6772], ["N", 0.185, 0.5193, 0.6957], ["N", 0.6209, 0.5255, 0.8128], ["Ta", 0.6758, 0.5082, 0.6685], ["O", 0.1523, 0.1862, 0.8572], ["Ta", 0.1098, 0.2634, 0.8197], ["Ta", 0.0114, 0.3471, 0.6742], ["Mg", 0.3228, 0.4933, 0.9339], ["O", 0.4863, 0.2061, 0.706], ["Ta", 0.9979, 0.3373, 0.7529], ["O", 0.8726, 0.876, 0.6992], ["O", 0.8614, 0.8641, 0.9132], ["N", 0.6627, 0.8474, 0.9595], ["O", 0.1516, 0.4711, 0.9121], ["N", 0.1615, 0.9965, 0.9102], ["O", 0.4945, 0.989, 0.9595], ["O", 0.6692, 0.1667, 0.8647], ["O", 0.3573, 0.8601, 0.9153], ["Ta", 0.0097, 0.3468, 0.9339], ["O", 0.158, 0.013, 0.6991], ["O", 0.3908, 0.1078, 0.8242], ["Mg", 0.315, 0.6472, 0.7892], ["Mg", 0.0166, 0.6752, 0.8695], ["Ta", 0.5413, 0.3243, 0.7372], ["O", 0.3114, 0.2079, 0.7462], ["O", 0.8308, 0.5538, 0.8579], ["N", 0.3226, 0.3181, 0.9111], ["O", 0.3448, 0.8348, 0.6981], ["N", 0.8268, 0.2033, 0.7651], ["O", 0.3622, 0.1586, 0.9602], ["Ta", 0.2439, 0.9016, 0.8266], ["Ta", 0.4915, 0.3388, 0.9313], ["Ta", 0.5105, 0.8534, 0.6773], ["O", 0.3333, 0.1679, 0.6511], ["O", 0.7342, 0.3835, 0.7538], ["N", 0.3611, 0.9353, 0.8621], ["Ta", 0.6807, 0.4336, 0.8378], ["O", 0.1801, 0.6501, 0.8638], ["Mg", 0.82, 0.5023, 0.9348], ["N", 0.4866, 0.7694, 0.8466], ["O", 0.8406, 0.1575, 0.9595], ["O", 0.9263, 0.3233, 0.7098], ["O", 0.648, 0.4685, 0.9137], ["O", 0.8718, 0.1724, 0.6508], ["N", 0.8408, 0.6695, 0.6548], ["Ta", 0.6738, 0.1958, 0.7856], ["O", 0.9916, 0.0954, 0.8055], ["O", 0.7425, 0.3291, 0.8151], ["O", 0.9748, 0.4609, 0.6507], ["Ta", 0.8453, 0.9993, 0.6762], ["O", 0.1458, 0.847, 0.6524], ["O", 0.9624, 0.4626, 0.9584], ["O", 0.7719, 0.9975, 0.8531], ["O", 0.1879, 0.3846, 0.6499], ["O", 0.1678, 0.979, 0.7933], ["Ta", 0.8581, 0.569, 0.7361], ["O", 0.1482, 0.3465, 0.9606], ["Ta", 0.3229, 0.1634, 0.789], ["O", 0.0114, 0.525, 0.746], ["N", 0.5069, 0.1931, 0.7708], ["N", 0.0215, 0.7077, 0.7096], ["O", 0.5312, 0.4858, 0.7542], ["Ta", 0.0071, 0.8264, 0.6792], ["Ta", 0.3581, 0.7614, 0.8758], ["O", 0.6751, 0.9975, 0.9141], ["O", 0.2833, 0.6808, 0.7497], ["O", 0.2629, 0.7753, 0.8058], ["Ta", 0.3473, 0.5229, 0.677], ["Ta", 0.6404, 0.8771, 0.823], ["O", 0.4851, 0.6807, 0.6971], ["O", 0.9596, 0.96, 0.6489], ["O", 0.9688, 0.9784, 0.9614], ["O", 0.7674, 0.8156, 0.8071], ["Ta", 0.1562, 0.1659, 0.897], ["O", 0.6714, 0.3602, 0.6497], ["N", 0.9767, 0.1604, 0.9085], ["O", 0.674, 0.8704, 0.6504], ["O", 0.9767, 0.677, 0.911], ["O", 0.6575, 0.3267, 0.9581], ["O", 0.5115, 0.5126, 0.6523], ["O", 0.6781, 0.9788, 0.697], ["O", 0.9732, 0.2807, 0.8507], ["Ta", 0.4965, 0.8242, 0.9383], ["O", 0.4675, 0.4601, 0.9598], ["O", 0.8589, 0.6752, 0.9605], ["N", 0.7006, 0.4979, 0.7092], ["O", 0.0916, 0.2383, 0.7409], ["O", 0.6137, 0.0195, 0.8047], ["Mg", 0.9726, 0.9103, 0.8127], ["O", 0.3292, 0.3613, 0.6982], ["Ta", 0.8229, 0.9821, 0.9364], ["Ta", 0.8413, 0.1645, 0.8766], ["Ta", 0.9908, 0.8194, 0.9342], ["O", 0.4833, 0.9792, 0.6521], ["O", 0.3817, 0.6825, 0.6493], ["Ta", 0.1886, 0.6715, 0.7176], ["O", 0.5204, 0.3171, 0.8599], ["O", 0.0606, 0.8313, 0.8409], ["O", 0.0271, 0.1661, 0.6887], ["O", 0.1067, 0.4002, 0.7906], ["O", 0.8373, 0.2951, 0.9094], ["O", 0.5204, 0.7147, 0.7894], ["O", 0.4454, 0.6938, 0.907], ["Mg", 0.6633, 0.1663, 0.936], ["Ta", 0.6375, 0.6344, 0.7817], ["N", 0.2865, 0.295, 0.8057], ["Ta", 0.4909, 0.1358, 0.8697], ["Ta", 0.1906, 0.1904, 0.7135], ["N", 0.163, 0.8627, 0.9591], ["O", 0.8216, 0.6766, 0.762]]}, "definitions": "The barrier for holes is the channel's valence edge less the insulator's, and that for electrons is the insulator's conduction edge less the channel's. By our own rule, the glass's valence edge passes over one filled level for every 20 anions, which in oxides usually puts it 0.2 to 0.7 eV under the highest, and with nitrogen can put it further. Its conduction edge passes over up to as many empty levels that are spread over fewer than ten atoms.", "run_times": ["r²SCAN and HSE06 on the channel's crystal (4 atoms): 11 s on 16 vCPUs (Intel Xeon).", "melt, quench and vibrations of the glass with PET-MAD, 6 runs (105 atoms): 1,422 to 2,024 s each on 4 vCPUs (AMD EPYC).", "r²SCAN relaxation of the glass in the DFT code, 6 runs (105 atoms): 217 to 990 s each on 16 vCPUs (Intel Xeon).", "levels of the glass in the DFT code, once with HSE06 and twice with dielectric-dependent PBE0, 6 runs (105 atoms): 327 to 1,261 s each on 16 vCPUs (Intel Xeon).", "melt and quench of the insulator on the channel with PET-MAD, 10 runs (281 atoms): 540 to 1,543 s each on 16 vCPUs (AMD EPYC, Intel Xeon).", "r²SCAN relaxation of the stack in the DFT code, 10 runs (371 atoms): 435 to 1,227 s each on 16 vCPUs (Intel Xeon)."]}